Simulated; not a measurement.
{"formula": "LaMg2PtGa", "space_group": "I4mm", "property": "orbital make-up of the electronic states", "method": {"name": "r²SCAN, with Löwdin's projections of the states", "program": "our DFT code", "known_error": "In our tests on 61 crystals, our DFT code and VASP agreed within 0.05 eV on a centre and 1 point on a share nine times in ten, but another choice of orbitals often changes a share by 10 to 60% of itself, and typically moves a centre by 0.1 eV, or by 0.3 for an early metal's d and 0.7 for a metal's p."}, "notes": ["Our DFT code projects the states on free atoms' orbitals, made orthogonal by Löwdin's method, and our own script averages over energy, so counts and shares are approximate.", "A shell's centre is the mean energy of the middle 80% of its filled states, over all its element's atoms, and its marks are the means around their 10% and 90% points. Its count includes its share of the bonds, so a formally empty shell has one too.", "Energies are from the Fermi level, and states are counted down to −12 eV, or −17 for La 5d, Ga 4s and Ga 4p. A shell may have gaps between its marks, so its centre is a mean and needn't be a level. Weight in a distant band can pull a mark far out, and the centre too.", "Densities of states are of both spins, and are converged to about 5%, except beside narrow peaks and in dips. Those at the Fermi level are averaged over about 0.1 eV, so beside a steep edge they take in its tail.", "The rest of the states lies in shells that aren't named, such as most elements' outer s, or in no orbital, as between the atoms. Most metals' empty p shells aren't projected on, so their neighbours' counts and shares take in part of that weight.", "The d shell of La is wide enough to take in part of the neighbours' states, so its weight in the filled states and at the Fermi level can be too high.", "The f shell of La is empty in the free atom, so its count is mixed in from other states, and its weight in the filled states and at the Fermi level depends much on the projection.", "These states are calculated without spin–orbit coupling, which would split Pt 5d."], "values": {"filled_shells": {"La 5d": {"electrons_per_atom": 2.1, "centre_eV": -2.33, "lower_mark_eV": -5.7, "upper_mark_eV": -0.2}, "La 4f": {"electrons_per_atom": 0.2, "centre_eV": -1.7, "lower_mark_eV": -3.9, "upper_mark_eV": -0.2}, "Pt 5d": {"electrons_per_atom": 9.2, "centre_eV": -3.37, "lower_mark_eV": -4.0, "upper_mark_eV": -2.4}, "Ga 4s": {"electrons_per_atom": 1.4, "centre_eV": -6.26, "lower_mark_eV": -7.6, "upper_mark_eV": -2.4}, "Ga 4p": {"electrons_per_atom": 2.8, "centre_eV": -1.92, "lower_mark_eV": -4.5, "upper_mark_eV": -0.3}}, "states_at_the_fermi_level_per_eV_per_atom": 0.62, "mean_states_per_eV_per_atom_in_ranges_from_the_fermi_level": {"−1.5 to 0 eV": 0.5, "−0.3 to 0 eV": 0.61, "0 to 0.3 eV": 0.7, "0 to 1.5 eV": 0.55}, "shares_at_the_fermi_level_percent": {"Ga 4p": 33, "La 5d": 30, "Pt 5d": 7, "La 4f": 4, "Ga 4s": 1, "the rest": 25}, "states_at_the_fermi_level_per_eV_per_atom_of_its_element": {"La 5d": 0.93, "La 4f": 0.12, "Pt 5d": 0.22, "Ga 4s": 0.042, "Ga 4p": 1.04}}, "structure": {"cell": {"a": 4.248, "c": 12.271}, "sites": [["La", "2a", 0, 0, 0], ["Mg", "4b", 0, 0.5, 0.2416], ["Pt", "2a", 0, 0, 0.601], ["Ga", "2a", 0, 0, 0.3928]], "relaxed_in": "r²SCAN", "starting_structure": "a calculated one from the Open Quantum Materials Database"}, "ground_state": {"method": "r²SCAN", "program": "our DFT code", "energy_above_hull_meV_per_atom": 63, "magnetic_order": "none"}, "notes_on_the_results": {"notes": ["Within 1.5 eV of the Fermi level the density of states, per eV and atom and averaged over about 0.1 eV, is highest (0.72) at +0.15 eV. Within 1.5 eV of the Fermi level it is lowest (0.39) at the lower end of that range."]}, "run_times": {"this_property": ["Our DFT code, r²SCAN single point with density of states (5 atoms, 9×9×9 k-mesh, 16×16×16 k-mesh for the density of states): 55 s on 4 vCPUs (AMD EPYC)."]}}